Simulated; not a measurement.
{"formula": "BaBiBSe4", "space_group": "C2/m", "property": "barrier to an ion's migration", "of": {"ion": "Ba", "charge": 2, "mechanism": "vacancy", "path": "the easiest"}, "method": {"name": "r²SCAN+rVV10 in a supercell, on paths from nudged elastic bands in the learned potential PET-MAD", "program": "The DFT code, with UPET 0.3.1 and ASE 3.30 for the paths", "known_error": "For doubly charged ions in crystals without moments we have compared only four barriers with measurements, which plain r²SCAN missed by 0.1 to 0.3 eV, three of them too low."}, "notes": ["The barrier is the least energy, above the lowest form of one isolated vacancy, at which the hops that were found join into an endless path. The energy to make the vacancy, its binding to other defects, and zero-point motion are left out.", "The supercell has 56 atoms and repeats every 10.3 Å, with the crystal's lattice held. The vacancy is made by removing Ba²⁺, against a uniform background charge, so no polaron goes with it.", "The potential's own figures and the size corrections come from structures that the learned potential PET-MAD relaxed and DFT didn't. The potential was trained on r²SCAN, and has no notion of charge.", "Each energy has its own size correction, for the strain between the defect and its periodic copies, which the potential finds in a cell of 280 atoms. By a sum over point charges, the charge's interaction with its copies makes the barrier too high by about 1.6 eV divided by the static permittivity, which wasn't calculated.", "The search follows a limited number of forms and hops, and can miss a lower path.", "Fixed settings of the search for hops, unless a run says otherwise: BFGS relaxes the defect's forms to 0.015 eV/Å or for 150 steps, whichever comes first. Each hop is first relaxed halfway along, in up to 5 of the roomiest ways past the atoms in between. Only hops that may bear on a barrier, and a few more, get a band, by one of those ways. Another way gets one only if its middle lies below that band's top, so a lower way can be missed. A band starts with 5 to 9 images between its ends, and has springs of 1 eV/Å² and the improved tangent. FIRE moves it to 0.3 eV/Å or for 25 steps, and then, with its top image climbing and looser limits for the others, to 0.04 eV/Å or for 80 steps. A band that passes a resting place is split there. A top image that hasn't settled is then moved on its own, by BFGS. A hop is given up if its ends relax to other places, if over 0.12 eV/Å is left on its top image, or if an atom jumps over 2.2 Å between images. In a larger cell BFGS relaxes each form and saddle to 0.01 eV/Å or for 110 steps, with a saddle kept from moving along its unstable mode, or along its band if none is found. It counts as lost there if its fastest atom's distance to one of its 4 nearest neighbours changes by over 0.3 Å. Any band still running 120 minutes into the search is stopped, and so is any relaxation at 180 minutes.", "Fixed settings of the denser bands in PET-MAD: up to 12 hops that still have no saddle, and may decide the easiest path or the barrier that was asked for, get such bands from two starts, and keep the lower. Those have 7 to 35 images between their ends, whatever number the run has set, and springs of 5 eV/Å². FIRE moves them whole for up to 250 steps, and only then do their top images climb, by BFGS. They are given up 220 minutes into the search, and in this potential the search's other two limits on time are 180 minutes longer than usual.", "Fixed settings of DFT's correction of a hop: it takes up to 10 quasi-Newton steps, which start from the potential's force constants and move no atom over 0.2 Å. They end once the next is predicted to change the energy by under 0.02 eV, or 0.06 after the last that is allowed, and that change is added. A saddle whose first forces reach 0.15 eV/Å (rms) is also tested by a step off it, if any step is left.", "The values leave out spin–orbit coupling.", "The remaining notes are on the crystal's structure and ground state.", "Without spin–orbit coupling, the gap in r²SCAN+rVV10 of a compound of Pb, Bi or Po can be far wider than the real one, as it is in PbTe and Bi₂Te₃.", "With spin–orbit coupling a gap in r²SCAN+rVV10 is usually too narrow, so it needn't be nearer the real one than the gap without."], "caution": "Some of these results are doubtful; see the notes after them.", "values": {"barrier_eV": 0.95, "path_crosses_the_crystal": "along b", "hops_calculated_in_DFT": [{"between": "two Ba sites", "length_Å": 5.1, "saddle_above_the_lowest_form_eV": 0.95}], "neighbours_of_the_moving_ion": {"at_the_limiting_saddle": "6 Se at 3.08 to 3.55 Å and 2 B at 3.37 to 3.56 Å", "nearest_other_atom_there": "Bi at 4.02 Å", "nearest_Se_there_had_they_not_moved": "2.22 to 3.85 Å", "nearest_Se_when_it_is_on_its_lattice_site": "9 at 3.31 to 3.59 Å"}, "size_correction_in_the_barrier_eV": 0.06, "by_the_learned_potential_alone": {"barrier_eV": 0.91, "energies_along_the_limiting_hop_without_size_correction_eV": [0.0, 0.13, 0.36, 0.6, 0.78, 0.85, 0.78, 0.57, 0.3, 0.09, 0.0], "limiting_hop_bows_by_Å": 0.3}}, "structure": {"cell": {"a": 15.423, "b": 6.567, "c": 7.9, "beta": 101.59}, "sites": [["Ba", "4i", 0.1836, 0, 0.1859], ["Bi", "4i", 0.456, 0, 0.2437], ["B", "4i", 0.1038, 0, 0.6499], ["Se", "4i", 0.032, 0, 0.8217], ["Se", "4i", 0.3419, 0, 0.9434], ["Se", "8j", 0.1399, 0.2546, 0.5622]], "relaxed_in": "r²SCAN+rVV10", "starting_structure": "a calculated one, made by putting other elements into a structure from the Materials Project or the Crystallography Open Database and relaxing it with the learned potential PET-OMat"}, "ground_state": {"method": "r²SCAN+rVV10", "program": "dft", "energy_above_hull_meV_per_atom": 29, "magnetic_order": "none"}, "notes_on_the_results": {"notes": ["In PET-MAD the perfect supercell is slightly unstable: relaxed from small random shifts, its atoms end up to 0.26 Å from their sites, and its energy falls by 2.8 meV per atom, or 0.16 eV in all. The hops are those of the distorted supercell, with one of each kind standing for the rest.", "On the potential's vacancy and saddle, r²SCAN+rVV10 found forces of 0.13 eV/Å (rms). Relaxing them in r²SCAN+rVV10 moved atoms by up to 0.26 Å. That took 3 steps for the vacancy and 2 steps for the saddle.", "Of 4 candidate hops, the potential has a finished band for each. With no correction for the cell's size, it has the limiting hop's top at 0.85 eV. The lowest hops that this calculation left to the potential are one of 5.96 Å, with its top at 2.05 eV; one of 6.57 Å along b, at 2.33 eV; one of 5.83 Å along [101], at 2.94 eV.", "No barrier is given for all three directions, since DFT didn't settle the saddle in 10 steps from the learned potential's structure.", "To the potential this lattice is squeezed, with a mean pressure of 0.9 GPa, which can shift its own values.", "In the supercell the potential has 0.85 eV for the saddle that limits its own easiest path, and on the same structures, with no atom moved, a second potential, PET-OMat, has 0.73 eV."]}, "run_times": {"this_property": ["The learned potential PET-MAD, relaxations and nudged elastic bands for a vacancy's hops, then single points of the smaller cell in PET-OMat (55 atoms, at least 4 paths, minima and saddles relaxed again with 279 atoms): 2.4 min on 16 vCPUs (Intel Xeon).", "The learned potential PET-MAD, finite-difference Hessian to precondition DFT's steps, 2 runs (55 atoms): 37 to 40 s each on 4 vCPUs (AMD EPYC).", "r²SCAN+rVV10 single point, 7 runs (55 atoms, 1 k-point, charged cell): 33 to 44 s each on 4 vCPUs (AMD EPYC), summing to 4.6 min.", "Together these used 62 vCPU-minutes."]}}